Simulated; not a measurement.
{"formula": "ScTaRu2", "space_group": "P4/mmm", "property": "electric field gradients and quadrupole couplings", "method": {"name": "r²SCAN", "program": "dft", "known_error": "In our tests on 74 crystals, 83 quadrupole couplings of various elements lay typically 10% from the measured ones, and within 25% four times in five, though small ones can be far off."}, "notes": ["The gradients are for atoms at rest. Vzz is the tensor's principal value of largest size. A coupling is the size of eQVzz/h, for the isotope's tabulated quadrupole moment Q (Stone, IAEA, INDC(NDS)-0833, 2021).", "Spin–orbit coupling is left out, which can move the gradients at and beside Ta. In our tests it moved some heavy elements' by next to nothing, and Bi's in Bi₂Se₃ by over half."], "caution": "Some of these results are doubtful; see the notes after them.", "structure": {"cell": {"a": 4.482, "c": 3.158}, "sites": [["Sc", "1a", 0, 0, 0], ["Ta", "1c", 0.5, 0.5, 0], ["Ru", "2e", 0, 0.5, 0.5]], "relaxed_in": "r²SCAN", "starting_structure": "a calculated one from the Open Quantum Materials Database"}, "values": {"sites": {"Sc": {"Vzz_1e21_V_per_m2": 0.83, "asymmetry": 0.0, "Vzz_axis": "along c", "isotope": "45Sc", "quadrupole_coupling_size_MHz": 4.39, "highest_NQR_line_MHz": 0.94}, "Ta": {"Vzz_1e21_V_per_m2": -4.36, "asymmetry": 0.0, "isotope": "181Ta", "quadrupole_coupling_size_MHz": 334, "highest_NQR_line_MHz": 71.6}, "Ru": {"Vzz_1e21_V_per_m2": 1.57, "asymmetry": 0.35, "isotope": "101Ru", "quadrupole_coupling_size_MHz": 17.5, "highest_NQR_line_MHz": 5.12}}}, "ground_state": {"method": "r²SCAN", "program": "dft", "energy_above_hull_meV_per_atom": 20, "magnetic_order": "none"}, "notes_on_the_results": {"notes": ["At Ta and Ru, a coarser mesh of k-points may change the gradient by up to a quarter, or by 0.04 × 10²¹ V/m² where it is small.", "The remaining notes are on the crystal's structure and ground state.", "The crystal lies 20 meV per atom above another structure of this formula, one from the Materials Project in space group Fm-3m."]}, "run_times": {"this_property": ["r²SCAN single point with electric field gradients (4 atoms, 15,552 k-points): 12 s on 16 vCPUs (AMD EPYC).", "r²SCAN single point with electric field gradients (4 atoms, 5,832 k-points): 34 s on 4 vCPUs (Intel Xeon).", "Together these used 5.5 vCPU-minutes."]}}